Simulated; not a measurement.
{"formula": "BaPb", "space_group": "Cmcm", "property": "surface energy and work function", "of": {"face": "(1 1 0)", "termination": "Ba, with Pb at 1.44 Å beneath it as cut"}, "method": {"name": "r²SCAN on a slab", "program": "dft", "known_error": "In our r²SCAN tests, work functions were 0.2 eV too low on average and up to 0.7 (37 faces of 16 crystals), and five elements' mean surface energies within 21% of measurement; compounds' are untested."}, "notes": ["The surface stress is rough: in our test on one face of a metal, it went from 0.8 to 1.9 N/m with the mesh and the thickness.", "The cut breaks 17.8 Ba–Pb (3.69 to 3.79 Å) and 5.9 Ba–Ba (4.15 Å) bonds per nm², for the two new faces together.", "The slab is bare and stoichiometric. A learned potential (PET-OMat) chose its cut and starting positions, from which r²SCAN relaxed it. A reconstruction may have been missed, and no other thickness was tried.", "The values leave out spin–orbit coupling."], "structure": {"cell": {"a": 5.388, "b": 12.736, "c": 4.867}, "sites": [["Ba", "4c", 0, 0.1318, 0.25], ["Pb", "4c", 0, 0.422, 0.25]], "relaxed_in": "r²SCAN", "starting_structure": "a calculated one from the Materials Project", "slab": {"atoms": 12, "thickness_A": 14.9, "surface_cell": {"a": 4.87, "b": 6.91, "gamma": 90.0}}}, "values": {"surface_energy_J_per_m2": 0.63, "work_function_eV": 1.7, "tensile_surface_stress_averaged_over_directions_N_per_m": 0.4, "outer_atoms_move_out_from_slab_middle_A": {"Ba": -0.26}}, "ground_state": {"method": "r²SCAN", "program": "dft", "energy_above_hull_meV_per_atom": 0, "magnetic_order": "none"}, "run_times": {"this_property": ["The learned potential PET-OMat, first guess at the structure, which DFT may not use (4 atoms): 11 s on 4 vCPUs (Intel Xeon).", "The learned potential PET-OMat, screening and relaxations of candidate slabs, 3 runs (at most 112 atoms): from 22 s (1 face) to 67 s (13 faces) on 16 vCPUs, summing to 1.9 min.", "r²SCAN relaxation in a fixed cell (8 atoms, 56 k-points, cell with vacuum, 4 steps): 34 s on 4 vCPUs (Intel Xeon 6975P-C).", "r²SCAN relaxation in a fixed cell, 3 runs (cell with vacuum): from 20 s (12 atoms, 49 k-points, 4 steps) to 37 s (24 atoms, 24 k-points, 5 steps) on 16 vCPUs, summing to 92 s.", "r²SCAN single point, 4 runs: from 16 s (4 atoms, 1,452 k-points) to 84 s (4 atoms, 1,344 k-points) on 4 vCPUs, summing to 2.7 min.", "r²SCAN single point, 4 runs: from 18 s (12 atoms, 121 k-points, cell with vacuum) to 55 s (24 atoms, 48 k-points, cell with vacuum) on 16 vCPUs, summing to 2.1 min.", "r²SCAN single point with band energies (24 atoms, 48 k-points, bands at 17 k-points, cell with vacuum): 2.8 min on 16 vCPUs (Intel Xeon).", "Together these used 2.5 vCPU-hours.", "These runs were for 4 cuts of its faces together."]}}